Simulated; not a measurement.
{"fragment": "CH2CNHCH", "formula": "C3H4N", "face": "Ni(111)", "about": "Part of a network of reactions for the thermal atomic layer deposition of Ni on itself. The slab was cut from the crystal at rev-vdW-DF2's lattice (a = 3.497 Å), and is 6.1 Å thick, with its lowest 50% of atoms held. It's a magnet in rev-vdW-DF2, with up to 0.7 μB on an atom, and the learned potentials that proposed its structures take no spin. In rev-vdW-DF2's tests of this slab with Cl, CO and an adatom, a finer k-mesh than the energies' moved an energy of adsorption by up to 0.01 eV (0.8%), a wider cell (where the site was the same) by 0.007 eV (0.4%), and more held layers by 0.01 eV (0.6%), where the percentages are of those energies' mean size. r²SCAN+rVV10 makes the clean slab a stronger magnet than rev-vdW-DF2 does (0.81 μB an atom against 0.65), and can stand apart on it: counted from CH₄ and H₂, it puts a C atom 0.48 eV higher, against at most 0.13 on the pure metals without spin.", "method": "Plane-wave PAW DFT. rev-vdW-DF2 made the structures and vibrations, from starts that learned potentials proposed, and r²SCAN+rVV10, optB88-vdW and RPBE are single points on those structures. optB88-vdW is close kin to rev-vdW-DF2, so their agreement shows little, and RPBE has no dispersion, so it binds large fragments too weakly. A star marks what is adsorbed. Each fragment is alone in its cell on a clean face, where a film that grows is crowded and rough. Energies are electronic, with no zero-point energy unless they say so. The slab is Ni64, with its lowest 32 atoms held, in a cell of 0.85 nm² by 22.5 Å, with a dipole correction. Its k-mesh is 2×2 shifted for structures and 3×3 shifted for energies, which are extrapolated from a Gaussian smearing of 0.2 eV. Each energy had a search for lower electronic states. rev-vdW-DF2's also tested for a magnet, and the other methods have spin only where it found one. Free molecules and solids were relaxed in rev-vdW-DF2 too, in cells and meshes of their own, and each method has one cutoff for them and the slab. Atoms count as bonded within 1.22 times the sum of their covalent radii plus 0.1 Å, and hollows of different stacking aren't told apart. Wavenumbers are with the slab held still, so by the reduced mass the stretch of a bond to one of its atoms is too low, by up to about half where that atom is much the lighter.", "search": "The learned potential PET-MAD relaxed 112 starts, which were made by docking it at random sites. It then tried 64 changes to the lowest. Another learned potential relaxed 144 more starts. DFT relaxed 3 of the proposed structures.", "known_errors": ["Against 9 binding energies of H, O and small molecules on Ru, Rh and Ir, derived from measurements, the mean absolute error was 0.33 eV (29% of the mean size) in rev-vdW-DF2, 0.49 (43%) in r²SCAN+rVV10, 0.33 (29%) in optB88-vdW and 0.29 (25%) in RPBE. In rev-vdW-DF2, all of them were too strong. RPBE's error is mostly that of NH₃ and two alkanes, which it binds too weakly or not at all. In rev-vdW-DF2, 7 differences between them of over 0.2 eV (0.61 on average) were 25% off, and 100% had the right sign. So rev-vdW-DF2 missed our pass mark (0.2 eV and 25%, with differences under 50% off and 85% right in sign). Trends between faces are barely tested. No measured case had a halogen, a precursor or a large ligand, or was on Mo or a compound.", "A random 75 early fragments were searched again, about three times as hard and from another seed. In rev-vdW-DF2 that found a state over 0.1 eV lower (3% of a mean formation energy) in 6 of them, by at most 0.8 eV. The larger ones among them had had about 50 to 65 starts on PET-MAD, where later ones have 112."], "first_starts_that_became_something_else_on_PET-MAD": {"CH2CCHNH*": 1}, "formation_energy_eV": {"reaction": "3 CH4(g) + NH3(g) → CH2CNHCH* + 5.5 H2(g)", "rev-vdW-DF2": 3.63, "r²SCAN+rVV10": 4.05, "optB88-vdW": 3.7, "RPBE": 5.31, "range": "1.68 eV, 40% of their mean size (0.42 eV without RPBE)", "signs": "agree"}, "in_rev-vdW-DF2": {"bonded": "C to 3 Ni (×2); N to 1 Ni; C to 1 Ni", "bonds_to_the_slab_Å": {"C1–Ni(s)": [1.87, 2.08, 2.13], "N3–Ni(s)": [2.17], "C5–Ni(s)": [1.88, 2.17, 2.29], "C6–Ni(s)": [2.03]}, "own_bonds_Å": {"C1–H2": 1.11, "C1–N3": 1.41, "N3–H4": 1.03, "N3–C5": 1.4, "C5–C6": 1.43, "C6–H7": 1.09, "C6–H8": 1.1}, "bader_charge_e": -0.56, "bader_charges_e": {"C1": 0.05, "H2": 0.05, "N3": -1.1, "H4": 0.39, "C5": 0.13, "C6": -0.14, "H7": 0.04, "H8": 0.02}, "work_function_eV": {"clean": 5.33, "with_it": 4.29}, "d_band_centre_of_the_bonded_atoms_when_clean_eV": -1.46, "moment_of_the_cell_μB": {"clean": 41.45, "with_it": 39.6}, "largest_move_of_a_slab_atom_Å": 0.14, "wavenumbers_cm-1": "111 159 186 278 312 376 414 506 570 617 636 700 852 889 1063 1080 1214 1233 1405 1413 2890 2953 3044 3310", "poses_and_their_eV_above_it_on_the_structures_mesh": [["C to 3 Ni (×2); N to 1 Ni; C to 1 Ni", 0.0], ["C to 3 Ni (×2); N to 1 Ni; C to 1 Ni", 0.07], ["C to 3 Ni (×2); N to 1 Ni; C to 1 Ni", 0.34]], "structure_Å": "C1 0.00 0.00 1.46; H2 0.20 -0.83 2.17; N3 -0.87 0.93 2.06; H4 -1.38 0.64 2.91; C5 -1.12 2.21 1.55; C6 -2.21 2.95 2.10; H7 -2.07 4.02 2.29; H8 -2.89 2.45 2.81; Ni(s) -0.18 -1.53 0.07; Ni(s) -1.47 0.54 0.02; Ni(s) 1.11 0.58 0.07; Ni(s) -2.68 2.75 0.14; Ni(s) -0.13 2.78 0.06"}, "run_times": ["a search for a fragment's poses with the learned potential PET-MAD (72 atoms): 510 s on 16 vCPUs (Intel Xeon).", "relaxations with a learned potential, and not DFT (72 atoms): 19 s on one shared H100.", "rev-vdW-DF2 relaxation of a slab, 4 runs (64 to 72 atoms): 78 to 459 s each on 16 vCPUs (AMD EPYC, Intel Xeon).", "rev-vdW-DF2 single point on a slab, with a search for lower electronic states, 3 runs (64 to 72 atoms): 145 to 388 s each on 16 vCPUs (AMD EPYC, Intel Xeon).", "r²SCAN+rVV10 single point on a slab, with a search for lower electronic states, 2 runs (64 to 72 atoms): 550 to 859 s each on 16 vCPUs (Intel Xeon).", "optB88-vdW single point on a slab, with a search for lower electronic states, 2 runs (64 to 72 atoms): 158 to 871 s each on 16 vCPUs (AMD EPYC, Intel Xeon).", "RPBE single point on a slab, with a search for lower electronic states, 2 runs (64 to 72 atoms): 186 to 316 s each on 16 vCPUs (AMD EPYC, Intel Xeon).", "rev-vdW-DF2 force constants of an adsorbate by finite differences in the DFT code, 2 runs (72 atoms): 582 to 653 s each on 16 vCPUs (AMD EPYC, Intel Xeon)."]}